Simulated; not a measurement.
{"material": "amorphous Sn₆₀Hf₂₄Ga₁₆ oxide", "family": "amorphous oxide semiconductors", "design": {"base": "Sn", "second": "Hf", "second_percent": 24, "third": "Ga", "third_percent": 16, "fourth": null, "fourth_percent": 0}, "nominal_atomic_percent": {"Ga": 5.48, "Hf": 8.22, "O": 65.75, "Sn": 20.55}, "method": "One cell of this glass, which learned potentials quenched from the melt and DFT then relaxed. One cell's values scatter about the glass's. Springs kept the hot anions from pairing. So fast a quench leaves more disorder than a real glass has, and the composition may really crystallise or unmix. VASP then calculated the cells in r²SCAN+rVV10 at one k-point, without spin. A cell counts as relaxed if no force is over 0.15 eV/Å. A learned potential proposes how the ions follow a strain or a field, and directions in which it slides are pinned. That can leave one cell's modulus a fifth too high. The moduli are Voigt's averages, an upper bound. Neighbours are counted within 1.32 times the cation's usual distance to its three nearest anions, and their means are over the cations. The mean bond length averages each kind of bond's median. The formation energy is from the elements' crystals and molecules, whose runs had their own cutoff and k-meshes, with no correction. The electrons' responses are plain r²SCAN's. The spectrum is of independent electrons on a finer mesh, with the empty bands raised by HSE06's shift. Tauc's line is fitted where α is 30,000 to 200,000 per cm, and no gap is given where it ends well below the cells' lowest transitions. The index is at 633 nm, from ε∞ in a finite field, with that spectrum's dispersion.", "check_against_measurements": {"summary": "Against measurements on dense films and bulk glasses of oxides and oxynitrides, this method's mean error, and its root-mean-square error in a change, were: density 1% low and 5% (45 cases); Young's modulus 18% low and 21% (29 cases); index 1% high and 3% (34 cases); dielectric constant κ 3% low and 37% (76 cases); Tauc gap 13% low and 23% (31 cases, and 1 with no value). Over amorphous materials of all sorts, they were 1% high and 2% for 50 bond lengths, and 1% high and 13% for 53 coordination numbers. No formation energy or thermal conductivity was compared.", "properties": {"density": {"bar": "met", "least_change_taken_as_resolved": "12%"}, "Young's modulus": {"bar": "missed, with an error in a change of 21% (23% among films), against a bar of 11% and 64% for predicting no change", "least_change_taken_as_resolved": "26%"}, "refractive index": {"bar": "missed, with an error in a change of 4.1% among films, against a bar of 3.5% and 19% for predicting no change", "least_change_taken_as_resolved": "7%"}, "dielectric constant κ": {"bar": "missed, with an error in a change of 37% (45% among films), against a bar of 15% and 90% for predicting no change", "least_change_taken_as_resolved": "57%"}, "mean bond length": {"bar": "missed, with an error in a change of 2.7% among films, against a bar of 2% and 22% for predicting no change", "least_change_taken_as_resolved": "4%"}, "mean coordination number": {"bar": "missed, with an error in a change of 13% (15% among films), against a bar of 10% and 69% for predicting no change", "least_change_taken_as_resolved": "17%"}}}, "atoms_in_the_cell": {"Ga": 6, "Hf": 8, "O": 67, "Sn": 21}, "density_g_per_cm3": 7.181, "youngs_modulus_gpa": 133.611, "mean_coordination": 5.857, "mean_bond_length_angstrom": 2.058, "formation_energy_ev_per_atom": -2.237, "bulk_modulus_gpa": 113.352, "shear_modulus_gpa": 51.249, "failures": [], "structure_from_the_learned_potential": {"cubic_cell_side_angstrom": 10.809, "positions_angstrom": {"Ga": [[9.785, 8.677, 10.034], [4.599, 3.682, 9.059], [10.076, 10.482, 7.392], [6.588, 1.587, 2.724], [8.351, 7.658, 7.502], [2.553, 2.812, 6.868]], "Hf": [[1.328, 10.483, 4.897], [9.222, 1.393, 4.603], [7.411, 1.822, 7.688], [0.22, 2.778, 8.941], [0.769, 6.548, 3.606], [8.837, 4.723, 3.479], [3.567, 5.866, 6.219], [3.267, 0.547, 2.213]], "O": [[4.879, 7.401, 4.935], [4.687, 10.618, 7.277], [7.739, 0.562, 3.625], [5.258, 10.161, 10.188], [7.919, 8.269, 5.87], [7.997, 3.725, 10.57], [6.544, 8.505, 8.162], [3.884, 4.049, 7.434], [9.98, 4.763, 1.604], [2.428, 1.934, 8.633], [9.465, 8.945, 8.245], [3.044, 0.929, 0.195], [7.433, 3.32, 2.429], [1.715, 6.551, 5.358], [2.822, 1.318, 5.787], [6.997, 3.971, 7.598], [0.933, 7.181, 1.66], [9.977, 10.241, 4.592], [8.06, 9.239, 10.808], [6.073, 7.545, 0.292], [9.408, 8.863, 2.275], [6.04, 1.677, 0.94], [0.665, 7.589, 9.654], [9.564, 6.742, 3.815], [0.042, 9.883, 0.206], [0.394, 2.229, 0.12], [9.373, 7.068, 0.115], [9.121, 2.826, 8.3], [3.859, 7.536, 9.763], [1.066, 8.584, 3.873], [7.786, 6.531, 8.901], [4.887, 4.685, 2.085], [2.522, 2.509, 2.507], [3.334, 8.117, 6.859], [10.742, 0.754, 8.759], [5.072, 10.101, 1.957], [8.818, 0.793, 6.556], [1.846, 4.945, 2.873], [3.377, 10.199, 4.159], [0.487, 1.609, 4.947], [6.964, 8.237, 3.146], [8.668, 1.03, 0.935], [1.957, 4.938, 10.765], [4.412, 7.437, 2.392], [5.845, 9.914, 5.158], [5.191, 6.394, 7.342], [6.082, 2.058, 6.028], [0.777, 3.506, 7.215], [10.381, 4.651, 9.582], [9.514, 5.907, 7.19], [1.293, 0.198, 2.701], [2.656, 9.412, 1.313], [4.884, 1.474, 3.481], [8.299, 3.248, 5.014], [10.028, 2.723, 3.064], [2.488, 9.933, 9.146], [2.36, 4.05, 5.427], [10.686, 4.717, 4.621], [5.75, 4.961, 9.837], [7.274, 5.545, 4.585], [0.833, 9.859, 6.678], [7.647, 0.441, 8.948], [4.846, 4.8, 4.861], [2.022, 6.031, 7.781], [4.229, 3.313, 0.051], [5.444, 2.027, 8.808], [7.369, 5.838, 2.036]], "Sn": [[3.009, 4.16, 1.403], [5.282, 8.638, 6.679], [0.514, 5.369, 6.544], [6.504, 4.038, 5.681], [4.058, 0.554, 9.065], [9.439, 2.812, 1.078], [0.271, 5.955, 0.183], [6.219, 3.847, 0.759], [1.281, 0.381, 10.231], [7.113, 0.191, 10.783], [0.67, 9.189, 1.986], [5.794, 6.874, 9.204], [7.872, 7.7, 1.316], [1.216, 3.229, 3.936], [4.989, 8.97, 3.6], [5.703, 6.077, 3.358], [4.373, 8.657, 0.592], [8.77, 8.673, 4.168], [4.672, 0.768, 5.397], [8.527, 4.723, 8.759], [2.256, 7.96, 8.532]]}}, "structure_relaxed_by_dft": {"cubic_cell_side_angstrom": 10.776, "positions_angstrom": {"Ga": [[9.757, 8.674, 9.994], [4.532, 3.678, 9.042], [10.086, 10.413, 7.312], [6.581, 1.564, 2.757], [8.283, 7.629, 7.522], [2.554, 2.808, 6.814]], "Hf": [[1.364, 10.388, 4.942], [9.205, 1.37, 4.617], [7.402, 1.827, 7.687], [0.269, 2.8, 8.886], [0.757, 6.529, 3.567], [8.809, 4.701, 3.467], [3.589, 5.859, 6.174], [3.248, 0.553, 2.213]], "O": [[4.858, 7.318, 4.864], [4.767, 10.569, 7.262], [7.747, 0.495, 3.626], [5.242, 10.14, 10.163], [7.729, 8.176, 5.868], [7.97, 3.707, 10.541], [6.537, 8.496, 8.198], [3.862, 4.088, 7.402], [9.957, 4.757, 1.611], [2.457, 2.016, 8.621], [9.405, 8.936, 8.201], [3.042, 0.938, 0.208], [7.409, 3.305, 2.451], [1.757, 6.49, 5.286], [2.8, 1.207, 5.853], [6.985, 3.973, 7.58], [0.924, 7.191, 1.639], [9.935, 10.122, 4.796], [8.034, 9.22, 0.021], [6.021, 7.526, 0.299], [9.357, 8.872, 2.317], [6.014, 1.668, 0.97], [0.669, 7.638, 9.583], [9.516, 6.738, 3.837], [0.02, 9.902, 0.213], [0.4, 2.236, 0.101], [9.358, 7.064, 0.128], [9.122, 2.833, 8.272], [3.801, 7.585, 9.64], [1.072, 8.546, 3.874], [7.74, 6.5, 8.94], [4.863, 4.656, 2.083], [2.494, 2.484, 2.491], [3.418, 8.104, 6.756], [0.008, 0.767, 8.651], [5.033, 10.063, 1.939], [8.785, 0.793, 6.562], [1.807, 4.917, 2.834], [3.344, 10.141, 4.152], [0.486, 1.546, 4.99], [6.904, 8.186, 3.119], [8.648, 1.031, 0.963], [1.977, 4.941, 10.705], [4.336, 7.386, 2.339], [5.82, 9.86, 5.078], [5.26, 6.382, 7.267], [6.061, 2.051, 6.019], [0.793, 3.574, 7.16], [10.367, 4.667, 9.535], [9.454, 5.946, 7.168], [1.262, 0.2, 2.778], [2.609, 9.416, 1.311], [4.858, 1.45, 3.498], [8.29, 3.207, 5.008], [10.018, 2.69, 3.07], [2.504, 9.969, 9.099], [2.431, 3.945, 5.322], [10.649, 4.708, 4.616], [5.69, 4.953, 9.826], [7.258, 5.513, 4.564], [0.934, 9.6, 6.758], [7.66, 0.469, 8.965], [4.841, 4.76, 4.836], [2.0, 6.101, 7.714], [4.199, 3.271, 0.064], [5.445, 2.049, 8.787], [7.345, 5.803, 2.011]], "Sn": [[2.989, 4.14, 1.398], [5.398, 8.565, 6.611], [0.485, 5.43, 6.521], [6.492, 4.019, 5.668], [4.08, 0.565, 9.024], [9.424, 2.808, 1.072], [0.305, 5.985, 0.137], [6.193, 3.821, 0.76], [1.285, 0.403, 10.2], [7.084, 0.193, 0.001], [0.632, 9.192, 1.997], [5.731, 6.859, 9.182], [7.832, 7.672, 1.301], [1.194, 3.194, 3.923], [4.906, 8.906, 3.558], [5.684, 6.05, 3.33], [4.307, 8.634, 0.547], [8.668, 8.64, 4.189], [4.669, 0.736, 5.409], [8.498, 4.715, 8.749], [2.17, 8.095, 8.323]]}}, "run_times": ["melt and quench on the learned potential PET-MAD-S 1.6 (with VASP's single points, to correct its pressure), 6 runs (97 to 102 atoms): 2,160 to 4,873 s each on 16 vCPUs (AMD EPYC, Intel Xeon).", "r²SCAN+rVV10 relaxation in VASP, 6 runs (97 to 102 atoms): 839 to 4,526 s each on 16 vCPUs (AMD EPYC, Intel Xeon).", "r²SCAN response to a field in VASP, 4 runs (97 to 102 atoms): 1,545 to 2,596 s each on 16 vCPUs (AMD EPYC, Intel Xeon).", "r²SCAN+rVV10 force constants in VASP, 4 runs (97 to 102 atoms): 1,246 to 1,914 s each on 16 vCPUs (AMD EPYC).", "r²SCAN+rVV10 elastic constants in VASP, 6 runs (97 to 102 atoms): 2,138 to 4,175 s each on 16 vCPUs (AMD EPYC).", "HSE06 levels in VASP, 4 runs (97 to 102 atoms): 310 to 360 s each on 16 vCPUs (AMD EPYC).", "r²SCAN optical spectrum in VASP, 4 runs (97 to 102 atoms): 1,009 to 2,255 s each on 16 vCPUs (AMD EPYC, Intel Xeon)."]}